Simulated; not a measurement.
{"formula": "NaZnSiO3(OH)", "space_group": "P2_12_12_1", "property": "large polarons", "method": {"name": "r²SCAN, by Fröhlich's model and Feynman's solution of it, from the band masses, the Born charges and the vibrations at Γ", "program": "dft", "known_error": "In our tests on six simple semiconductors and halides, the electrons' coupling lay within 20% of the value that follows from measurements in five (listed by Devreese, arXiv:cond-mat/0004497) and was half of it in CuCl (whose measured phonon we took from memory), and holes, edges of d or f bands and compounds of Pb, Bi or Po weren't tested."}, "notes": ["Masses are in electron masses, at the polar phonons' energy from each band edge, and α is the Fröhlich coupling. The model leaves out short-range forces, which can trap a carrier whatever its α.", "The remaining notes are on the crystal's structure and ground state.", "The gap in r²SCAN is typically 20 to 30% too narrow, by our tests."], "values": {"electron_frohlich_coupling": 2.62, "electron_polaron_binding_meV": 161, "electron_polaron_mass_m_e": 0.78, "hole_frohlich_coupling": 6.36, "hole_polaron_binding_meV": null, "hole_polaron_mass_m_e": null, "mean_longitudinal_polar_phonon_meV": 59}, "structure": {"cell": {"a": 5.143, "b": 7.648, "c": 9.359}, "sites": [["Na", "4a", 0.0263, 0.2085, 0.3342], ["Zn", "4a", 0.0224, 0.1102, 0.9897], ["H", "4a", 0.0252, 0.2815, 0.6232], ["Si", "4a", 0.0111, 0.4853, 0.8386], ["O", "4a", 0.0815, 0.9625, 0.8263], ["O", "4a", 0.107, 0.1683, 0.5912], ["O", "4a", 0.1321, 0.832, 0.5691], ["O", "4a", 0.1752, 0.5187, 0.3501]], "relaxed_in": "r²SCAN", "starting_structure": "a calculated one from the Materials Project"}, "ground_state": {"method": "r²SCAN", "program": "dft", "energy_above_hull_meV_per_atom": 0, "magnetic_order": "none"}, "notes_on_the_results": {"notes": ["ε∞ is 2.61 and ε₀ is 6.92, and 1/ε∞ − 1/ε₀, as a mean over directions, is 0.238. The longitudinal polar modes that screen most lie between 24 and 133 meV. One mean stands for them only roughly.", "Electrons, at Γ: the conductivity mass is 0.46, and α uses ⟨√m⟩² = 0.45. Summed over the polar modes, α is 2.62, and with a mean phonon of 59 meV the length √(ħ/2mω) is 11.9 Å. The polaron is bound by 161 meV, and its mass is 0.78.", "Holes, at Γ: the conductivity mass is 2.8, and α uses ⟨√m⟩² = 2.7. Summed over the polar modes, α is 6.36, and with a mean phonon of 59 meV the length √(ħ/2mω) is 4.9 Å. The polaron is bound by 425 meV, and its mass is 37. With the band's anisotropy, the coupling adds to the polaron's mass, to first order, as α = 7.72 would in a round band. By direction and band, the masses run from about 1.5 to 12 or more, so one mass stands for them only roughly. The polaron's binding and mass count as no value, since so strongly coupled a carrier may well trap itself and hop, which a large polaron's model doesn't describe.", "Each band within 0.12 eV of an edge is calculated out to 0.4 Å⁻¹ from it, and interpolated smoothly between the calculated directions. The conductivity mass is from the carriers' mean squared speed in those bands, by Boltzmann's weights. Their kT is set to two fifths of the phonons' energy, so that a parabolic band's current would be carried at that energy.", "For the coupling and the range of masses, a band is taken as a parabola in each direction, which understates α and the polaron's mass where it flattens further out. Where it doesn't reach the phonons' energy, the parabola is fitted where it comes nearest to that, and is rough. In the coupling, a split-off band counts by its Boltzmann factor at 300 K, or is left out if it's over 0.04 eV away and flat in some direction. A polaron's mass is the conductivity mass times the factor that Feynman's whole solution gives for the ellipsoid that best fits its band."]}, "run_times": {"this_property": ["r²SCAN DFPT Γ-point phonons, permittivity and Born charges with their ground state (32 atoms, 45 k-points, further k-points of its own for the field's response): 3.9 min on 16 vCPUs (Intel Xeon).", "r²SCAN single point with band energies, 2 runs (32 atoms, 45 k-points): 16 s (bands at 10 k-points) and 44 s (bands at 56 k-points) on 16 vCPUs (Intel Xeon).", "r²SCAN single point with band energies, 2 runs (32 atoms, 45 k-points): 34 s (bands at 5 k-points) and 36 s (bands at 7 k-points) on 4 vCPUs (Intel Xeon).", "Together these used 82 vCPU-minutes."]}}